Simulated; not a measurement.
{"film": "CoAl", "face": "CoAl(110)", "precursor": "Co(acac)3", "co_reactants": ["AlCl3", "H2"], "abbreviations": {"Hacac": "acetylacetone (enol), C5H8O2", "acac": "acetylacetonate, C5H7O2"}, "about": "A calculated cycle of thermal atomic layer deposition (ALD), in growth on one face of the film itself, so it says nothing of nucleation on another material. Its values are calculated, and use a measurement only where they say so. The precursor and the process may never have been tried, and volatility wasn't calculated. * marks an adsorbed species, (g) a gas and (s) a solid. Formulas show which atoms are joined, and no multiple bonds.", "caveat": "In rev-vdW-DF2's tests of this slab with Cl, CO and an adatom, a finer k-mesh than the energies' moved an energy of adsorption by up to 0.02 eV (0.8%), a wider cell (where the site was the same) by 0.006 eV (0.3%), and more held layers by 0.04 eV (1.9%), where the percentages are of those energies' mean size. The clean slab has no moment in rev-vdW-DF2, but r²SCAN+rVV10 has a magnetic state that is 41 meV an atom lower, which isn't used.", "series": ["Thermal ALD on CoAl(110) with AlCl3 and then H2, in which the metal's precursor changes", "Thermal ALD on CoAl(110) from Co(acac)3, in which the co-reactant changes", "Thermal ALD from Co(acac)3 and AlCl3 and then H2, in which the film or its face changes"], "conditions": "Co(acac)3 at 10 Pa for 2 s, then AlCl3 at 100 Pa for 10 s, then H2 at 100 Pa for 10 s, each followed by 5 s in vacuum. Single AlCl3 units are in equilibrium with larger molecules, which are taken to land as such units with no barrier.", "method": {"slab": "The slab was cut from the crystal at rev-vdW-DF2's lattice (a = 2.839 Å), and is 6.2 Å thick, with its lowest 50% of atoms held and Al and Co outermost. It's the face that NiAl and RhAl have lowest in rev-vdW-DF2, and its surface energy is 5% above that of CoAl's own lowest, (210), at the middle of the film's range of chemical potentials.", "dft": "Plane-wave PAW DFT in our DFT code. Each adsorbed fragment and each step was calculated alone on a slab about 11 to 14 Å wide. Learned potentials proposed poses and paths, and rev-vdW-DF2 gave the structures and the adsorbates' harmonic vibrations. r²SCAN+rVV10, optB88-vdW and RPBE are single points on those. optB88-vdW is close kin to rev-vdW-DF2, so their agreement shows little. RPBE has no dispersion, and can leave a molecule unbound on those structures, which acts as a false barrier to its landing, so its kinetics means little for bulky precursors. r²SCAN+rVV10 would make this slab a magnet, so for states with a moment it ran without spin, and rev-vdW-DF2's change with spin was added. ", "network": "The steps were listed by rule: the loss of each ligand, the scissions of small fragments, chosen transfers of H and of ligands, and the ways to volatile products. A step outside that list may be faster. A metal complex or silane that any of our cycles doses is taken only in the pose in which it lands, even where a step makes it on the face. Some have a form that is lower by 0.2 to about 2 eV, so such a step can be far too slow. A larger ligand breaks down only by the one or two routes that a rough search with the learned potential PET-MAD found easiest, and takes H in one order. That choice matters: for one Ru precursor, adding other cycles' carbon fragments cut the growth 7 to 600 times, and the precursor's own deposition thousands of times. The co-reactant by itself runs on all this cycle's steps, which depend on the precursor's ligands, so its own deposit, and whether growth counts as self-limited, can differ greatly between cycles on one face.", "rates": "Harmonic transition-state theory, on the adsorbates' own modes less a saddle's lowest, with those under 50 cm⁻¹ raised to that, and ideal gases with their full entropy. There's no tunnelling, and equivalent paths count once. Diffusion and a molecule's landing in its adsorbed state are assumed to have no barrier. An atom joins or leaves a solid, with no barrier, as a bare adatom. On a flat face a lone one usually lies well above the solid, so the last ligand may leave more easily at a real step or island. A metal atom can also do so with one of the face's O, as at a kink, and in a further run with one halogen. Either can give etching, which may or may not be real. Where DFT's layers of a compound film's own elements, or of Al or Zn, gather into islands, atoms also pass straight between those and the solids, which can speed etching as well as growth, though a step's values are a lone adatom's. Other atoms first have to leave theirs.", "simulation": "Our own mean-field rate equations, with 15 sites a nm² and nothing fitted to measurements, ran from the clean face for up to 100 cycles. Residues can go on building up for thousands, so even a growth that isn't marked as still changing may later fall, or stop. By-products never return, one with a metal, Si or B but no C or H leaves no faster than its vapour pressure in that functional allows (where it isn't also a reactant, and the calculated solids and 100 Pa of O2 can make it up; RPBE's is often many powers of ten above the others', and can give false etching), and the face keeps its structure. In a cycle, residues stay on top and block the face, and a solid that their chemical potentials favour is only noted. The precursor was also run by itself, on the steps that all its cycles on this face share, and once more with its metal's carbides, nitrides, oxides and phosphides free to grow and one atomic layer of the film within reach. Any carbon of its own can also become graphite, with no barrier, in a third such run, and in no other. In those three its own O, and its N except on a nitride, are crowded as its other fragments are. No other solid has a surface of its own, so the model can miss the growth of an oxide that ends a real window. The cycles ended sooner only where they repeated exactly, or were very slow to integrate. Any others are marked as still changing if their deposit varied by over 5% plus 0.005 atoms a nm² in the last 30, unless they swing. A swing's mean can depend on the time steps. The metal and each calculated compound of the film's two elements can grow, with no barrier to nucleation or to mixing, though a bare metal atom reaches a compound only through its pure solid, and one atomic layer of the earlier film can react in each cycle, or in the whole of a reactant's run by itself. Many windows rest on that depth. Bare foreign adatoms that are under 1e-20 a site name no solid, unless the face also holds islands of them, or bare carbon chains.", "crowding": "A fragment's binding weakens as in DFT's layers of it, or of one with the same two or more atoms other than H, and steeply beyond the densest, which a small cell can make too sharp for a large ligand. Any other, and NH3, is raised by the layer's spreading pressure times its van der Waals footprint, and if it's volatile by at most its binding. Any attraction in DFT's layers is left out, unless single atoms gather into islands. A gas with a calculated vapour pressure counts as volatile above 1e-4 Pa, a sharp switch that can itself start or stop the growth. Only this cycle's own layers lend their curves, so another cycle on this face may crowd the same fragment differently. A molecule that may lie on top of the layer takes almost no room, so one that evaporates slowly can pile up past a layer. A metal complex's saddle is raised as its reactants are, and any other by the mean of its two sides. There are no hydrogen bonds between unlike species, so NH3 and H2O are hindered too much. In 5678 of our rev-vdW-DF2 calculations of a fragment or a saddle in a layer of another, made after this rule was chosen, the mean rise was 0.52 eV, and 0.80 eV by this rule, whose mean error was 0.50 eV (77% of the rises' mean size). 40% of those layers were of O, CO, Cl or F, and 75% on pure metals. A full layer can jam, since a step's products need their whole size in it, which can give a false lack of growth. Growth can be very sensitive to those sizes: making one residue 7% smaller cut one cycle's a hundredfold, and giving fragments that differ only in H their own sizes, in place of one, moved some onsets by over 200 K, in several functionals alike. The model also assumes that H crowds only H, that bare metal atoms crowd only each other, that a co-reactant's own O, N, halogen, Si, B, Al or Zn species crowd only each other (but for O beside a halide or oxide precursor), and that all the rest crowd each other. In DFT's layers those groups do crowd each other. The assumption stands in for a real layer's defects and for reactions on top of it, so the groups' amounts can add up to more than a real face holds. One further run has a single group. Where a layer was calculated in two cells, and its lone fragment binds more strongly in the wider one than in the narrower, that gain is left out, as is any smaller repulsion."}, "checks_against_measurements": ["This model missed our pass mark against published processes (70% of each outcome right, and temperatures within 50 K, better than guessing their median and 75% in order). So did an earlier version, whose cases guided its changes. It ran at its own doses, on flat faces, and is fitted to no case, but wasn't built blind to any. Growth counted, self-limited or not, at any temperature that the paper tried, unless one foreign solid stayed favoured. The figures are rev-vdW-DF2's. Its new cases are too few for a pass. Of 6 processes that grew the metal, it grew it in 3, but all of those are just old cases with one more dose. In 6 that grew an oxide or a nitride, it grew no metal, but nothing else either. For 7 precursors, its temperatures of decomposition were a mean 219 K from the published ones (42% of the absolute temperature; +162 K with its sign), or 120 K (23%; +40 K) if their carbon can become graphite, against 85 K for guessing their median. Many of the published ones are only upper bounds, and one is disputed. On the old cases, which are no test of the changes, it grew the metal in 19 of the 24 that did (RPBE in 4, and rev-vdW-DF2 in 2 if every adsorbate crowds every other), and wrongly in 3 of the 11 that didn't. It was off by 78 K (16%; +58 K) in 18 lowest reported temperatures of growth, against 47 K for guessing, and by 267 K (50%; +255 K) in 8 of decomposition, or 126 K (24%; +37 K) with graphite, against 86 K. Temperatures outside 50 to 650 °C count as those ends, and without graphite 9 of the 15 precursors didn't decompose below 650 °C. Most of the processes that grew the metal burn the ligands of Ru, Rh or Ir, and none confirms the model's growth from a chloride, or of a silicide or an aluminide.", "Against the tabulated enthalpies of 26 whole reactions of 12 precursors (halides, carbonyls and RuO₄), for each molecule of precursor, the mean absolute error was 1.57 eV (47% of the mean size) in rev-vdW-DF2, 1.59 (47%) in r²SCAN+rVV10, 1.94 (57%) in optB88-vdW and 1.76 (52%) in RPBE. Every one was too far uphill in every method, so the methods' spread doesn't show this error. VASP repeated three of them in all but RPBE, and was a further 0.05 to 0.36 eV uphill (2% to 13% of the error). In rev-vdW-DF2, 93 differences between them of over 0.3 eV (5.1 on average) were 15% off, and 95% had the right sign. So rev-vdW-DF2 missed our pass mark (0.5 eV and 15%). For 3 that burn two precursors' ligands, the mean absolute error was 5.53 eV (8.9% of the mean size) in rev-vdW-DF2, 4.46 (7.1%) in r²SCAN+rVV10, 5.67 (9.1%) in optB88-vdW and 4.88 (7.8%) in RPBE. So rev-vdW-DF2 missed our pass mark (the same).", "Against 15 barriers of small molecules on Ru, Rh, Ir and NiAl, derived from measurements (three are those of functionals that match molecular beams, one of them RPBE), the mean absolute error was 0.41 eV (46% of the mean size) in rev-vdW-DF2, 0.50 (55%) in r²SCAN+rVV10, 0.35 (39%) in optB88-vdW and 0.16 (18%) in RPBE. On average rev-vdW-DF2 put the 7 from the gas 0.56 eV (77%) too low, the 5 splittings on the surface 0.29 eV (31%) too low and the 3 recombinations 0.28 eV (22%) too high. In rev-vdW-DF2, 29 differences between them of over 0.2 eV (0.87 on average) were 58% off, and 86% had the right sign. So rev-vdW-DF2 missed our pass mark (0.2 eV and 25%, with differences under 50% off and 85% right in sign). RPBE met it. Trends between faces are barely tested. No measured case had a halogen, a precursor or a large ligand, or was on Mo or a silicide.", "Against 9 binding energies of H, O and small molecules on Ru, Rh and Ir, derived from measurements, the mean absolute error was 0.33 eV (29% of the mean size) in rev-vdW-DF2, 0.49 (43%) in r²SCAN+rVV10, 0.33 (29%) in optB88-vdW and 0.29 (25%) in RPBE. In rev-vdW-DF2, all of them were too strong. RPBE's error is mostly that of NH₃ and two alkanes, which it binds too weakly or not at all. In rev-vdW-DF2, 7 differences between them of over 0.2 eV (0.61 on average) were 25% off, and 100% had the right sign. So rev-vdW-DF2 missed our pass mark (0.2 eV and 25%, with differences under 50% off and 85% right in sign). Trends between faces are barely tested. No measured case had a halogen, a precursor or a large ligand, or was on Mo or a compound."], "this_network": {"fragments": 86, "steps": {"with a saddle": 115, "with no saddle on their lowest proposed path": 4, "with an estimated top": 3, "dropped, since a fragment of theirs falls apart by itself": 1}, "layers": 15}, "how_steps_are_given": "Each functional's list is the reaction energy and the barrier (electronic, in eV), and log10 of the rate constant per second at 200, 300 and 400 °C. All are for the bare face, and count from reactants that lie apart, so crowding changes them. A rate is the constant times each reactant's coverage, and a landing's is for one site at its dose's pressure. The bonds and the prefactor are rev-vdW-DF2's, and the prefactor goes with the electronic barrier at 300 °C. The lists of fastest steps rank only scissions, chosen transfers and desorption, and not additions or most other reverse steps, which may be faster.", "cycle": {"simulation": "rev-vdW-DF2's at 400 °C", "outcome": "self-limited growth, off the film's composition", "its last cycle's balance for each Co atom, to two figures, without traces but with side reactions, which an endless supply of gas can make huge": "Co(acac)3(g) + 0.48 AlCl3(g) + 6.5 H2(g) → 0.39 CoAl(s) + 0.61 Co(s) + 0.073 AlCl(g) + 0.82 C2H4(g) + 5.9 CO(g) + 7.2 CH4(g) + 1.3 HCl(g)", "route": "One closed route along that cycle's net flows, for one unit of Co. Others run beside it, so its net reaction needn't be the balance. On balance this route takes up no AlCl3.", "net": {"reaction": "Co(acac)3(g) + 15/2 H2(g) → Co(s) + 6 CO(g) + 9 CH4(g)", "electronic energy, and free energy at 200, 300 and 400 °C with each gas at 1 bar, in eV": {"rev-vdW-DF2": [0.55, -4.63, -5.77, -6.87], "r²SCAN+rVV10": [0.74, -4.43, -5.58, -6.68], "optB88-vdW": [0.48, -4.69, -5.84, -6.94], "RPBE": [-2.83, -8.01, -9.15, -10.25]}, "agreement": "The functionals agree on the sign at 300 °C, where they differ by up to 3.57 eV, or 54% of its mean size.", "by_other_methods": {"about": "Enthalpy at 298 K, partly from measurement. The gases and the solid's free atoms are in each method, in Gaussians, with rev-vdW-DF2's vibrations. The atoms condense by their elements' measured enthalpies of sublimation (CRC Handbook, 2000), and a compound forms from its elements in rev-vdW-DF2. It has no spin–orbit coupling, whose lowering of a heavy atom would put deposition further downhill. No rate or simulation uses it. Against the tabulated enthalpies of 12 reductions of gaseous halides and oxides by H₂, the mean absolute error was 0.46 eV (20% of the mean size) in ωB97M-V, 0.55 (23%) in ωB97M(2) and 0.35 (15%) in CCSD(T). So ωB97M-V missed our pass mark (0.5 eV and 15%). On the 26 reactions by which the slabs' methods were checked, the mean absolute error was 0.72 eV (21% of the mean size) in ωB97M-V, 0.85 (25%) in ωB97M(2) and 0.32 (9.4%) in CCSD(T). On the 3 that burn ligands, the mean absolute error was 1.68 eV (2.7% of the mean size) in ωB97M-V, 1.68 (2.7%) in ωB97M(2) and 0.32 (2.1%) in CCSD(T) (on the 1 that gave a value). No scored case had Rh or Ir. The double hybrid ωB97M(2) can break down on Ni and Co complexes: it gives 4.0 eV for Ni(CO)4 → Ni + 4 CO, over twice CCSD(T)'s 1.9. No scored case had Co.", "enthalpy_at_25_°C_eV": {"ωB97M-V": -2.14, "ωB97M(2)": -1.44}}}, "doses": [{"dose": "Co(acac)3", "sum": "Co(acac)3(g) → Co(s) + 3 CCCHCC* + 9 H2(g) + 6 O*", "steps": [{"step": "Co(acac)3(g) → Co(acac)3*", "rev-vdW-DF2": [-2.26, 0.0, 3.6, 3.6, 3.6], "r²SCAN+rVV10": [-2.81, 0.0, 3.6, 3.6, 3.6], "optB88-vdW": [-2.21, 0.0, 3.6, 3.6, 3.6], "RPBE": [1.4, 1.4, -20.6, -18.0, -16.2]}, {"step": "Co(acac)3* → Co(CH3C(O)CHC(CH2)O)(acac)2* + H*", "rev-vdW-DF2": [-1.27, 0.17, 11.9, 12.0, 12.1], "r²SCAN+rVV10": [-1.25, 0.2, 11.6, 11.8, 11.9], "optB88-vdW": [-1.11, 0.25, 11.1, 11.4, 11.5], "RPBE": [0.01, 10.1, 10.6, 10.9], "bonds_at_the_saddle": "C–H 1.35 Å", "log10_prefactor": 13.5}, {"step": "Co(CH3C(O)CHC(CH2)O)(acac)2* → Co(acac)2* + CH3C(O)CHC(CH2)O*", "note": "Its lowest proposed path had no saddle. Any further barrier is the height of a pose on that path over the lowest one.", "rev-vdW-DF2": [-1.16, 0.19, 11.8, 12.2, 12.5], "r²SCAN+rVV10": [-1.12, 10.7, 11.3, 11.7], "optB88-vdW": [-1.0, 0.2, 11.7, 12.2, 12.5], "RPBE": [-1.45, 0.0, 13.0, 13.1, 13.1], "log10_prefactor": 13.9}, {"step": "Co(acac)2* → Co(CH3C(O)CHC(CH2)O)(acac)* + H*", "rev-vdW-DF2": [-0.17, 0.57, 8.5, 9.3, 9.9], "r²SCAN+rVV10": [-0.16, 0.56, 8.7, 9.4, 10.0], "optB88-vdW": [-0.28, 0.58, 8.4, 9.2, 9.8], "RPBE": [-0.62, 0.63, 7.8, 8.8, 9.4], "bonds_at_the_saddle": "C–H 1.52 Å", "log10_prefactor": 14.3}, {"step": "Co(CH3C(O)CHC(CH2)O)(acac)* → Co(acac)* + CH3C(O)CHC(CH2)O*", "note": "Its top is the highest of several saddles.", "rev-vdW-DF2": [-0.45, 0.68, 6.3, 7.5, 8.4], "r²SCAN+rVV10": [-0.1, 1.8, 3.9, 5.3], "optB88-vdW": [-0.27, 0.66, 6.5, 7.7, 8.5], "RPBE": [-0.25, 0.25, 10.8, 11.3, 11.6], "bonds_at_the_saddle": "Co–O 1.98 Å", "log10_prefactor": 13.5}, {"step": "Co(acac)* → Co(CH3C(O)CHC(CH2)O)* + H*", "rev-vdW-DF2": [-0.31, 0.85, 5.7, 7.1, 8.1], "r²SCAN+rVV10": [0.86, 5.6, 7.0, 8.0], "optB88-vdW": [-0.26, 0.84, 5.8, 7.2, 8.2], "RPBE": [-0.51, 0.45, 10.0, 10.7, 11.1], "bonds_at_the_saddle": "C–H 1.47 Å", "log10_prefactor": 14.6}, {"step": "Co(CH3C(O)CHC(CH2)O)* → Co* + CH3C(O)CHC(CH2)O*", "rev-vdW-DF2": [-0.03, 0.49, 6.9, 7.7, 8.4], "r²SCAN+rVV10": [0.1, 6.6, 7.5, 8.2], "optB88-vdW": [0.03, 0.51, 6.7, 7.6, 8.2], "RPBE": [0.47, 0.95, 2.0, 3.7, 4.9], "bonds_at_the_saddle": "Co–O 2.30 Å", "log10_prefactor": 12.1}, {"step": "CH3C(O)CHC(CH2)O* → CH3CCHC(CH2)O* + O*", "times": "3", "rev-vdW-DF2": [-0.26, 0.77, 5.6, 6.9, 7.9], "r²SCAN+rVV10": [-0.47, 0.78, 5.4, 6.8, 7.7], "optB88-vdW": [0.71, 6.2, 7.4, 8.3], "RPBE": [-0.2, 0.93, 3.9, 5.5, 6.7], "bonds_at_the_saddle": "C–O 1.95 Å", "log10_prefactor": 13.7}, {"step": "CH3CCHC(CH2)O* → CH3CCHCCH2* + O*", "times": "3", "rev-vdW-DF2": [-0.65, 0.54, 8.4, 9.3, 9.9], "r²SCAN+rVV10": [-0.66, 0.66, 7.0, 8.1, 8.9], "optB88-vdW": [-0.71, 8.6, 9.4, 10.0], "RPBE": [0.61, 7.6, 8.6, 9.3], "bonds_at_the_saddle": "C–O 1.75 Å", "log10_prefactor": 14.0}, {"step": "CH3CCHCCH2* → CH3CCHCCH* + H*", "times": "3", "rev-vdW-DF2": [-0.69, 0.2, 12.2, 12.4, 12.5], "r²SCAN+rVV10": [-0.86, 0.14, 12.9, 12.9, 13.0], "optB88-vdW": [-0.63, 0.28, 11.3, 11.7, 11.9], "RPBE": [-0.6, 0.27, 11.4, 11.8, 12.0], "bonds_at_the_saddle": "C–H 1.53 Å", "log10_prefactor": 14.2}, {"step": "CH3CCHCCH* → CH2CCHCCH* + H*", "times": "3", "rev-vdW-DF2": [-0.32, 0.72, 5.9, 7.0, 7.8], "r²SCAN+rVV10": [-0.46, 0.74, 5.7, 6.9, 7.7], "optB88-vdW": [-0.22, 0.86, 4.5, 5.8, 6.8], "RPBE": [-0.15, 0.93, 3.7, 5.2, 6.3], "bonds_at_the_saddle": "C–H 1.55 Å", "log10_prefactor": 13.4}, {"step": "CH2CCHCCH* → CHCCHCCH* + H*", "times": "3", "rev-vdW-DF2": [-0.4, 0.42, 9.7, 10.2, 10.6], "r²SCAN+rVV10": [-0.47, 0.4, 9.8, 10.4, 10.8], "optB88-vdW": [-0.3, 0.53, 8.5, 9.2, 9.8], "RPBE": [-0.24, 0.57, 8.0, 8.8, 9.5], "bonds_at_the_saddle": "C–H 1.57 Å", "log10_prefactor": 13.9}, {"step": "CHCCHCCH* → CHCCHCC* + H*", "times": "3", "rev-vdW-DF2": [-0.05, 0.84, 5.5, 6.9, 7.9], "r²SCAN+rVV10": [-0.09, 0.86, 5.3, 6.7, 7.7], "optB88-vdW": [-0.03, 0.87, 5.2, 6.6, 7.6], "RPBE": [-0.02, 0.88, 5.1, 6.5, 7.6], "bonds_at_the_saddle": "C–H 1.53 Å", "log10_prefactor": 14.3}, {"step": "CHCCHCC* → CCCHCC* + H*", "times": "3", "rev-vdW-DF2": [0.23, 1.04, 3.6, 5.3, 6.6], "r²SCAN+rVV10": [0.2, 1.13, 2.6, 4.5, 5.9], "optB88-vdW": [0.27, 1.06, 3.4, 5.2, 6.4], "RPBE": [0.28, 1.09, 3.0, 4.8, 6.1], "bonds_at_the_saddle": "C–H 1.60 Å", "log10_prefactor": 14.5}, {"step": "2 H* → H2*, with no saddle by assumption", "times": "9", "note": "Many starts of H2* fell apart as they relaxed on the learned potential PET-MAD, so the simulation lets it split and rejoin with no saddle, beside any path that has one. DFT didn't test that.", "reaction_energy_eV": {"rev-vdW-DF2": 1.43, "r²SCAN+rVV10": 1.67, "optB88-vdW": 1.3, "RPBE": 1.2}}, {"step": "H2* → H2(g)", "times": "9", "rev-vdW-DF2": [0.04, 0.04, 11.6, 11.5, 11.4], "r²SCAN+rVV10": [0.04, 0.04, 11.7, 11.6, 11.5], "optB88-vdW": [0.05, 0.05, 11.5, 11.4, 11.3], "RPBE": [0.0, 0.0, 12.1, 11.9, 11.8], "log10_prefactor": 11.9}, {"step": "Co* → Co(s)", "note": "r²SCAN+rVV10's energy is left out, since the adatom's borrowed change with spin wouldn't cancel against the solid's own. That functional's simulation still uses it.", "reaction_energy_eV": {"rev-vdW-DF2": -0.96, "optB88-vdW": -0.91, "RPBE": -0.7}}]}, {"dose": "AlCl3", "sum": "3 CCCHCC* + 6 O* → 6 CO(g) + 3/2 H2(g) + 9 C*", "steps": [{"step": "CCCHCC* → CCCCC* + H*", "times": "3", "rev-vdW-DF2": [0.65, 1.65, -2.8, 0.0, 2.0], "r²SCAN+rVV10": [0.72, 1.73, -3.5, -0.6, 1.5], "optB88-vdW": [0.66, 1.7, -3.2, -0.3, 1.7], "RPBE": [0.85, 1.76, -3.9, -0.9, 1.2], "bonds_at_the_saddle": "C–H 1.61 Å", "log10_prefactor": 14.6}, {"step": "CCCCC* → CCC* + C2*", "times": "3", "rev-vdW-DF2": [0.12, 1.4, -1.5, 2.9], "r²SCAN+rVV10": [0.07, 1.37, 1.3, 3.1], "optB88-vdW": [0.07, 1.44, -1.9, 0.7, 2.6], "RPBE": [0.06, 1.3, -0.4, 2.0, 3.6], "bonds_at_the_saddle": "C–C 1.91 Å", "log10_prefactor": 13.4}, {"step": "CCC* → C2* + C*", "times": "3", "rev-vdW-DF2": [-0.07, 1.19, 0.1, 2.3, 3.8], "r²SCAN+rVV10": [-0.11, 1.14, 0.7, 2.8, 4.3], "optB88-vdW": [-0.14, 1.2, 0.0, 2.2, 3.8], "RPBE": [0.18, 1.41, -2.2, 0.4, 2.2], "bonds_at_the_saddle": "C–C 1.86 Å", "log10_prefactor": 12.8}, {"step": "C2* → 2 C*", "times": "6", "rev-vdW-DF2": [-0.5, 1.18, 0.6, 2.8, 4.3], "r²SCAN+rVV10": [-0.77, 1.17, 0.7, 2.9, 4.3], "optB88-vdW": [-0.38, 1.28, -0.5, 1.8, 3.5], "RPBE": [-0.2, 1.53, -3.1, -0.4, 1.6], "bonds_at_the_saddle": "C–C 2.00 Å", "log10_prefactor": 13.1}, {"step": "C* + O* → CO*", "times": "6", "rev-vdW-DF2": [-0.25, 1.7, -4.5, -1.4, 0.8], "r²SCAN+rVV10": [-0.12, 1.91, -6.7, -3.2, -0.8], "optB88-vdW": [-0.19, 1.76, -5.2, -1.9, 0.3], "RPBE": [-0.82, 1.52, -2.6, 0.2, 2.1], "bonds_at_the_saddle": "C–O 1.75 Å", "log10_prefactor": 13.5}, {"step": "CO* → CO(g)", "times": "6", "rev-vdW-DF2": [2.3, 2.3, -7.9, -3.8, -0.9], "r²SCAN+rVV10": [2.53, 2.53, -10.3, -5.8, -2.6], "optB88-vdW": [2.23, 2.23, -7.1, -3.2, -0.4], "RPBE": [1.9, 1.9, -3.6, -0.3, 2.1], "log10_prefactor": 16.4}, {"step": "2 H* → H2*, with no saddle by assumption", "times": "3/2", "values": "as above"}, {"step": "H2* → H2(g)", "times": "3/2", "values": "as above"}]}, {"dose": "H2", "sum": "18 H2(g) + 9 C* → 9 CH4(g)", "steps": [{"step": "H2(g) → H2*", "times": "18", "rev-vdW-DF2": [-0.04, 0.0, 5.8, 5.7, 5.7], "r²SCAN+rVV10": [-0.04, 0.0, 5.8, 5.7, 5.7], "optB88-vdW": [-0.05, 0.0, 5.8, 5.7, 5.7], "RPBE": [0.0, 0.0, 5.8, 5.7, 5.7]}, {"step": "H2* → 2 H*, with no saddle by assumption", "times": "18", "note": "Many starts of H2* fell apart as they relaxed on the learned potential PET-MAD, so the simulation lets it split and rejoin with no saddle, beside any path that has one. DFT didn't test that.", "reaction_energy_eV": {"rev-vdW-DF2": -1.43, "r²SCAN+rVV10": -1.67, "optB88-vdW": -1.3, "RPBE": -1.2}}, {"step": "C* + H* → CH*", "times": "9", "rev-vdW-DF2": [0.14, 1.04, 2.1, 4.0, 5.4], "r²SCAN+rVV10": [0.25, 1.4, 3.5, 4.9], "optB88-vdW": [0.1, 1.05, 2.0, 3.9, 5.3], "RPBE": [-0.11, 1.03, 2.2, 4.1, 5.5], "bonds_at_the_saddle": "C–H 1.53 Å", "log10_prefactor": 13.2}, {"step": "CH* + H* → CH2*", "times": "9", "rev-vdW-DF2": [0.65, 0.69, 5.7, 7.0, 8.0], "r²SCAN+rVV10": [0.65, 0.7, 5.6, 6.9, 7.9], "optB88-vdW": [0.65, 0.71, 5.5, 6.9, 7.9], "RPBE": [0.62, 0.68, 5.8, 7.1, 8.1], "bonds_at_the_saddle": "C–H 1.50 Å", "log10_prefactor": 13.1}, {"step": "CH2* + H* → CH3*", "times": "9", "rev-vdW-DF2": [0.11, 0.5, 6.8, 7.8, 8.6], "r²SCAN+rVV10": [0.19, 0.62, 5.5, 6.8, 7.7], "optB88-vdW": [0.01, 0.44, 7.4, 8.3, 9.0], "RPBE": [0.02, 0.45, 7.3, 8.2, 8.9], "bonds_at_the_saddle": "C–H 1.72 Å", "log10_prefactor": 12.2}, {"step": "CH3* + H* → CH4*", "times": "9", "rev-vdW-DF2": [0.46, 1.06, 2.0, 4.1, 5.6], "r²SCAN+rVV10": [0.7, 1.21, 0.3, 2.7, 4.4], "optB88-vdW": [1.0, 2.6, 4.6, 6.0], "RPBE": [-0.03, 0.9, 3.7, 5.5, 6.7], "bonds_at_the_saddle": "C–H 1.51 Å", "log10_prefactor": 13.4}, {"step": "CH4* → CH4(g)", "times": "9", "rev-vdW-DF2": [0.12, 0.12, 11.6, 11.6, 11.6], "r²SCAN+rVV10": [0.13, 0.13, 11.5, 11.5, 11.5], "optB88-vdW": [0.15, 0.15, 11.2, 11.3, 11.3], "RPBE": [-0.05, 0.0, 13.0, 13.1, 12.8], "log10_prefactor": 12.6}]}]}, "competing_reactions": {"fastest_steps_of_each_reactant_and_ligand": {"Co(acac)3*": [{"step": "Co(acac)3* → Co(CH3C(O)CHC(CH2)O)(acac)2* + H*", "values": "as above"}, {"step": "Co(acac)3* → Co(acac)2* + acac*", "note": "Its top is the highest of several saddles.", "rev-vdW-DF2": [-2.08, 0.36, 10.1, 10.7, 11.2], "r²SCAN+rVV10": [-2.05, 6.8, 8.0, 8.9], "optB88-vdW": [-1.8, 0.32, 10.6, 11.1, 11.5], "RPBE": [-1.2, 0.06, 13.0, 13.1, 13.1], "bonds_at_the_saddle": "Co–O 2.11 Å", "log10_prefactor": 13.9}, {"step": "Co(acac)3* → Co(acac)3(g)", "rev-vdW-DF2": [2.26, 2.26, -1.8, 2.5, 5.5], "r²SCAN+rVV10": [2.81, 2.81, -7.7, -2.3, 1.3], "optB88-vdW": [2.21, 2.21, -1.3, 2.9, 5.8], "RPBE": [-1.4, 0.0, 13.0, 13.1, 13.1], "log10_prefactor": 22.4}], "AlCl3*": [{"step": "AlCl3* → AlCl2* + Cl*, with no saddle by assumption", "note": "Many starts of AlCl3* fell apart as they relaxed on the learned potential PET-MAD, so the simulation lets it split and rejoin with no saddle, beside any path that has one. DFT didn't test that.", "reaction_energy_eV": {"rev-vdW-DF2": -0.4, "r²SCAN+rVV10": -0.63, "optB88-vdW": -0.3}}, {"step": "AlCl3* → AlCl2* + Cl*", "note": "Its top is the highest of several saddles.", "rev-vdW-DF2": [-0.4, 8.6, 9.3, 9.8], "r²SCAN+rVV10": [-0.63, 0.2, 10.2, 10.6, 10.9], "optB88-vdW": [-0.3, 0.43, 7.8, 8.6, 9.1], "RPBE": [0.48, 7.2, 8.1, 8.8], "bonds_at_the_saddle": "Al–Cl 2.51 Å", "log10_prefactor": 12.4}, {"step": "AlCl3* → AlCl3(g)", "rev-vdW-DF2": [1.95, 1.95, -3.9, -0.4, 2.0], "r²SCAN+rVV10": [2.07, 2.07, -5.1, -1.5], "optB88-vdW": [1.96, 1.96, -4.0, -0.5, 1.9], "RPBE": [0.97, 0.97, 6.6, 8.2, 9.3], "log10_prefactor": 16.7}], "H2*": [{"step": "H2* → H2(g)", "values": "as above"}, {"step": "H2* → 2 H*", "rev-vdW-DF2": [-1.43, 0.07, 10.5, 10.5, 10.6], "r²SCAN+rVV10": [-1.67, 0.01, 11.1, 11.1, 11.1], "optB88-vdW": [-1.3, 0.08, 10.3, 10.4, 10.5], "RPBE": [-1.2, 0.15, 9.6, 9.8, 10.0], "bonds_at_the_saddle": "H–H 0.76 Å", "log10_prefactor": 11.1}], "acac*": [{"step": "acac* → CH3C(O)CHC(CH2)O* + H*", "rev-vdW-DF2": [0.56, 8.0, 8.9, 9.5], "r²SCAN+rVV10": [-0.32, 0.63, 7.3, 8.3, 9.0], "optB88-vdW": [-0.31, 0.61, 7.5, 8.4, 9.1], "RPBE": [-0.24, 0.73, 6.2, 7.4, 8.2], "bonds_at_the_saddle": "C–H 1.50 Å", "log10_prefactor": 13.8}, {"step": "acac* → CH3CCHC(CH3)O* + O*", "rev-vdW-DF2": [-0.28, 0.57, 7.5, 8.5, 9.3], "r²SCAN+rVV10": [-0.36, 0.65, 6.7, 7.8, 8.6], "optB88-vdW": [-0.37, 0.45, 8.8, 9.6, 10.1], "RPBE": [-0.24, 0.53, 7.9, 8.9, 9.5], "bonds_at_the_saddle": "C–O 1.76 Å", "log10_prefactor": 13.5}, {"step": "acac* → CH3C(CH)O* + CH3CO*", "rev-vdW-DF2": [-0.08, 0.64, 7.1, 8.2, 9.0], "r²SCAN+rVV10": [-0.05, 0.81, 5.2, 6.7, 7.7], "optB88-vdW": [-0.1, 0.61, 7.4, 8.5, 9.3], "RPBE": [-0.33, 0.48, 8.7, 9.6, 10.2], "bonds_at_the_saddle": "C–C 1.85 Å", "log10_prefactor": 13.8}]}, "the_precursor_alone": {"about": "One dose and purge of the precursor on the clean face at 400 °C, in rev-vdW-DF2's simulation.", "gases_given_off_less_taken_up_per_nm2": {"H2(g)": 6.4, "Co(acac)3(g)": -0.66, "CO(g)": 0.4}, "left_on_each_nm2": {"O*": 3.6, "CCCHCC*": 1.0, "CCC*": 0.97, "Co*": 0.23, "C*": 0.23, "CCCCC*": 0.21}, "one_of_its_routes": "Co(acac)3(g) → Co(s) + 3 CCCHCC* + 9 H2(g) + 6 O*", "steps": [{"step": "Co(acac)3(g) → Co(acac)3*", "values": "as above"}, {"step": "Co(acac)3* → Co(CH3C(O)CHC(CH2)O)(acac)2* + H*", "values": "as above"}, {"step": "Co(CH3C(O)CHC(CH2)O)(acac)2* → Co(acac)2* + CH3C(O)CHC(CH2)O*", "values": "as above"}, {"step": "Co(acac)2* → Co(CH3C(O)CHC(CH2)O)(acac)* + H*", "values": "as above"}, {"step": "Co(CH3C(O)CHC(CH2)O)(acac)* → Co(acac)* + CH3C(O)CHC(CH2)O*", "values": "as above"}, {"step": "Co(acac)* → Co(CH3C(O)CHC(CH2)O)* + H*", "values": "as above"}, {"step": "Co(CH3C(O)CHC(CH2)O)* → Co* + CH3C(O)CHC(CH2)O*", "values": "as above"}, {"step": "CH3C(O)CHC(CH2)O* → CH3CCHC(CH2)O* + O*", "times": "3", "values": "as above"}, {"step": "CH3CCHC(CH2)O* → CH3CCHCCH2* + O*", "times": "3", "values": "as above"}, {"step": "CH3CCHCCH2* → CH3CCHCCH* + H*", "times": "3", "values": "as above"}, {"step": "CH3CCHCCH* → CH2CCHCCH* + H*", "times": "3", "values": "as above"}, {"step": "CH2CCHCCH* → CHCCHCCH* + H*", "times": "3", "values": "as above"}, {"step": "CHCCHCCH* → CHCCHCC* + H*", "times": "3", "values": "as above"}, {"step": "CHCCHCC* → CCCHCC* + H*", "times": "3", "values": "as above"}, {"step": "2 H* → H2*, with no saddle by assumption", "times": "9", "values": "as above"}, {"step": "H2* → H2(g)", "times": "9", "values": "as above"}, {"step": "Co* → Co(s)", "values": "as above"}]}, "by_thermodynamics": {"about": "Each reactant's most favourable overall reaction by itself or with the film, whatever its rate, among the calculated solids and this network's gases, by rev-vdW-DF2's free energy at 300 °C.", "Co(acac)3": {"reaction": "4 CoAl(s) + Co(acac)3(g) → 2 Al2O3(s) + 5 Co(s) + 39/4 C(s) + 21/4 CH4(g)", "electronic energy, and free energy at 200, 300 and 400 °C with each gas at 1 bar, in eV": {"rev-vdW-DF2": [-19.05, -21.28, -21.65, -22.0], "r²SCAN+rVV10": [-20.88, -23.1, -23.48, -23.82], "optB88-vdW": [-20.06, -22.29, -22.66, -23.01], "RPBE": [-15.67, -17.89, -18.27, -18.62]}, "agreement": "The functionals agree on the sign at 300 °C, where they differ by up to 5.21 eV, or 24% of its mean size."}, "AlCl3": {"reaction": "AlCl3(g) → 1/2 [AlCl3]2(g)", "electronic energy, and free energy at 200, 300 and 400 °C with each gas at 1 bar, in eV": {"rev-vdW-DF2": [-0.63, -0.22, -0.14, -0.06], "r²SCAN+rVV10": [-0.72, -0.3, -0.23, -0.15], "optB88-vdW": [-0.65, -0.24, -0.16, -0.08], "RPBE": [-0.46, -0.05, 0.03, 0.11]}, "agreement": "The functionals disagree on the sign at 300 °C, where they differ by up to 0.26 eV, or 186% of its mean size."}, "H2": "none"}, "decomposition_in_the_gas": {"method": "Single points in Gaussian bases in our DFT code, on PBE0-D3(BJ) structures, for the single steps that a search with the learned potential OrbMol-v2 found likeliest. Saddles have transition-state theory's rates, and bonds that break without one a ceiling, from rejoining at every collision. The rates are for 10 Pa of the vapour in 100 Pa of N2, and are forward ones alone, so less is lost where the products rejoin. Surfaces, chains and routes of several steps aren't counted, and can be far faster. Against 5 measured rates of silanes' and aluminium alkyls' eliminations at high pressure, the rates were off by a mean factor of 18.1 in ωB97M-V, 19.8 in PBE0-D3(BJ) and 86.0 in r²SCAN-D4. As free-energy barriers, in ωB97M-V, 8 differences between them of over 0.2 eV (0.68 on average) were 29% off, and 100% had the right sign. So ωB97M-V missed our pass mark (tenfold, with differences under 50% off and 85% right in sign). No transition metal's rate was checked, nor the slowing at low pressure. These rates aren't in the simulation.", "Co(acac)3": {"fastest_at_400_°C": "Co(acac)3 → Co(acac)2 + acac", "doubts": ["Some of these results are doubtful; see the notes after them."], "log10 of a ceiling on the calculated channels' forward rate per second at 200, 300 and 400 °C": {"ωB97M-V": [3.7, 6.5, 6.8], "PBE0-D3(BJ)": [6.1, 6.8, 6.8], "r²SCAN-D4": [-4.1, 0.7, 4.1], "ωB97M(2)": [-4.9, 0.1, 3.5]}, "notes_on_the_results": {"doubts": ["The fastest channel, Co(acac)3 → Co(acac)2 + acac, needs a change of spin, so its real rate may be lower by many powers of ten."]}}, "AlCl3": {"fastest_at_400_°C": "AlCl3 → AlCl2 + Cl", "log10 of a ceiling on the calculated channels' forward rate per second at 200, 300 and 400 °C": {"ωB97M-V": [-40.4, -30.4, -24.0], "PBE0-D3(BJ)": [-38.6, -28.8, -22.6], "r²SCAN-D4": [-38.8, -29.1, -22.9], "ωB97M(2)": [-39.3, -29.6, -23.4], "CCSD(T)": [-39.3, -29.6, -23.4]}, "notes_on_the_results": {"doubts": ["The splitting of Al2Cl6 isn't counted as decomposition. In ωB97M-V, 0.134% of the formula units in 10 Pa are single AlCl3 at 100 °C, and 99.8% at 400 °C. The total lacks their reactions with each other, and the oligomers' own channels."]}}, "H2": {"fastest_at_400_°C": "H2 → 2 H", "log10 of a ceiling on the calculated channels' forward rate per second at 200, 300 and 400 °C": {"ωB97M-V": [-39.8, -31.6, -25.8], "PBE0-D3(BJ)": [-38.0, -30.1, -24.5], "r²SCAN-D4": [-39.4, -31.3, -25.6], "ωB97M(2)": [-39.8, -31.6, -25.8], "CCSD(T)": [-40.2, -31.9, -26.1]}}}}, "simulated_growth": {"about": "Simulated every 25 °C. Growth is the metal's atoms a nm² in the last cycle, and counts from 0.15. It's unlimited, as in chemical vapour deposition, if it's over 30 or if a dose of the precursor by itself still deposits over a quarter as much after 200 to 1,900 s of it, on the shared steps, which lack any traps or routes that this cycle's add. That deposit may then still be changing, by tenfold or more. What one reactant deposits otherwise is named at about that share, and etching is a net loss of the metal. Such rates assume an endless supply of gas. Self-limited growth needn't be saturated, since the cycle may clear the residues that stop a reactant by itself. A window is where growth is self-limited, the metal's share of the deposit is within 9 at.% of the film's, the precursor doesn't go on depositing with its residues, and no foreign solid is named. One is named only if it's favoured at the end of every dose (in unlimited growth, of the precursor's), among the elements and the incomplete set of compounds, nearly all binary, that were calculated. The face also has to hold over one atom a nm² of each of its foreign elements, even if only in whole ligands, so a solid may be favoured within a window too. Of several, the one that gains most for each of its atoms is named, though another may be more stable. All four functionals put every checked deposition from a halide, a carbonyl or RuO4 too far uphill, by about half of its enthalpy's mean size, so a lack of growth, or etching, may be false even where they agree.", "doubt": "The precursor's carbon has no sink in the model's main runs, so any that stays shuts the face, and limits the growth by assumption. A lack of deposition by the precursor alone, or a window's upper end, is therefore no sign that it's stable. In the other limit, if its carbon can also become graphite with no barrier, which may be too easy, the precursor alone first goes on depositing at 550 °C in rev-vdW-DF2. Only bare C atoms and chains become graphite, so any other fragments can jam the face, and delay that by over 100 K.", "rev-vdW-DF2": {"outcomes": {"50 to 350 °C": "no growth of CoAl, with solid Al2O3 favoured", "375 °C": "self-limited growth, off the film's composition, with solid Al2O3 favoured", "400 °C": "self-limited growth, off the film's composition", "425 to 450 °C": "self-limited growth", "475 °C": "self-limited growth, off the film's composition; a dose converts or removes nearly all of the main solid within reach, so the amounts may depend on that assumed depth", "500 to 650 °C": "self-limited growth, off the film's composition"}, "°C": [100, 150, 200, 250, 300, 350, 400], "Co in a cycle": [0, 0, 0, 0, 0.0095, 0.051, 0.66], "Al in a cycle": [0, 0, 0, 0, 0, 0.021, 0.25], "Co from the precursor alone, with no sink for its carbon": [0, 0, 0, 0, 0, 0, 0.017], "Co from the precursor alone, if its residues can form solids, and its carbon graphite, with no barrier": [0, 0, 0, 0, 0, 0, 0], "C left in broken ligands by its first dose": [12, 11, 10, 10, 10, 10, 9.6], "at_350_°C_where_the_cycles_give_no_growth": {"left_on_each_nm2": {"O*": 8.2, "AlCl*": 4.8, "Cl*": 1.7, "Co*": 0.2}, "most_limiting_step": "C* + O* → CO*, in the dose and purge of AlCl3. Its barrier on the bare face is 1.70 eV. Made ten times faster both ways, it raises the growth a few cycles later from 0.051 to 0.53, the most of 35 tried that pile up no residue. Over the last 20 of 200 more cycles the mean growth is 0.53 with that haste, and 0.051 without."}}, "r²SCAN+rVV10": {"outcomes": {"50 to 425 °C": "no growth of CoAl, with solid Al2O3 favoured", "450 °C": "self-limited growth, off the film's composition, with solid Al2O3 favoured", "475 to 575 °C": "self-limited growth, off the film's composition", "600 to 650 °C": "self-limited growth, off the film's composition; a dose converts or removes nearly all of the main solid within reach, so the amounts may depend on that assumed depth"}, "°C": [100, 150, 200, 250, 300, 350, 400], "Co in a cycle": [0, 0, 0, 0, 0, 0, 0.0093], "Al in a cycle": [0, 0, 0, 0, 0, 0, 0], "Co from the precursor alone, with no sink for its carbon": [0, 0, 0, 0, 0, 0, 0], "Co from the precursor alone, if its residues can form solids, and its carbon graphite, with no barrier": [0, 0, 0, 0.011, 0, 0, 0], "C left in broken ligands by its first dose": [11, 11, 11, 11, 11, 10], "at_400_°C_where_the_cycles_give_no_growth": {"most_limiting_step": "2 OH* → H2O* + O*, in the dose and purge of H2. Its barrier on the bare face is 0.85 eV. Made ten times faster both ways, it raises the growth a few cycles later from 0.0093 to 0.042, the most of 28 tried that pile up no residue. Over the last 20 of 200 more cycles the mean growth is 0.043 with that haste, and 0.0093 without."}}, "optB88-vdW": {"outcomes": {"50 to 375 °C": "no growth of CoAl, with solid Al2O3 favoured", "400 °C": "self-limited growth, off the film's composition, with solid Al2O3 favoured", "425 to 625 °C": "self-limited growth, off the film's composition", "650 °C": "no growth of CoAl"}, "°C": [100, 150, 200, 250, 300, 350, 400], "Co in a cycle": [0, 0, 0, 0, 0, 0, 0.39], "Al in a cycle": [0, 0, 0, 0, 0, 0, 0.039], "Co from the precursor alone, with no sink for its carbon": [0, 0, 0, 0, 0, 0, 0.013], "Co from the precursor alone, if its residues can form solids, and its carbon graphite, with no barrier": [0, 0, 0, 0.0071, 0, 0, 0], "C left in broken ligands by its first dose": [11, 11, 9.9, 9.9, 10, 9.9, 9.7], "at_375_°C_where_the_cycles_give_no_growth": {"left_on_each_nm2": {"O*": 8.4, "AlCl*": 6.4, "Cl*": 0.66, "Co*": 0.31}, "most_limiting_step": "C* + O* → CO*, in the dose and purge of AlCl3. Its barrier on the bare face is 1.76 eV. Made ten times faster both ways, it raises the growth a few cycles later from 0.04 to 0.61, the most of 46 tried that pile up no residue. Over the last 20 of 200 more cycles the mean growth is 0.61 with that haste, and 0.04 without."}}, "RPBE": {"outcomes": {"50 to 475 °C": "no growth of CoAl", "500 to 550 °C": "etching", "575 to 650 °C": "etching; a dose converts or removes nearly all of the main solid within reach, so the amounts may depend on that assumed depth"}, "°C": [100, 150, 200, 250, 300, 350, 400], "Co in a cycle": [0, 0, 0, 0, 0, 0, 0], "Al in a cycle": [0, 0, 0, 0, 0, -0.034, -0.023], "Co from the precursor alone, with no sink for its carbon": [0, 0, 0, 0, 0, 0, 0], "Co from the precursor alone, if its residues can form solids, and its carbon graphite, with no barrier": [0, 0, 0, 0, 0, 0, 0], "still_changing_in_the_last_cycle": "375 to 425 °C", "where_the_film_loses_almost_only_Al,_which_can't_last": "75 and 350 °C", "C left in broken ligands by its first dose": [0, 0, 0, 0, 0, 0, 0], "at_400_°C_where_the_cycles_give_no_growth": {"left_on_each_nm2": {"Co*": 2.0, "AlCl*": 0.26}}}, "rev-vdW-DF2, if every adsorbate crowds every other": {"50 to 350 °C": "no growth of CoAl, with solid Al2O3 favoured", "375 to 400 °C": "self-limited growth, off the film's composition, with solid Al2O3 favoured", "425 to 650 °C": "self-limited growth, off the film's composition"}, "rev-vdW-DF2, if a metal atom can join or leave the film with one halogen, as at a kink": {"50 to 350 °C": "no growth of CoAl, with solid Al2O3 favoured", "375 °C": "self-limited growth, off the film's composition, with solid Al2O3 favoured", "400 °C": "self-limited growth, off the film's composition", "425 to 450 °C": "self-limited growth", "475 °C": "self-limited growth, off the film's composition; a dose converts or removes nearly all of the main solid within reach, so the amounts may depend on that assumed depth", "500 to 650 °C": "self-limited growth, off the film's composition"}}, "one_simulated_cycle": {"about": "Cycle 100 of rev-vdW-DF2's simulation at 400 °C, on each nm². Only the largest amounts are given.", "doses": [{"dose": "Co(acac)3", "gases_given_off_less_taken_up": {"H2(g)": 6.4, "CO(g)": 0.69, "Co(acac)3(g)": -0.66, "Al(acac)Cl2(g)": 0.027}, "left_after_its_purge": {"O*": 3.3, "AlCl*": 3.0, "Cl*": 2.2, "CCC*": 0.98, "CCCHCC*": 0.9, "C*": 0.46}, "change_in_solids": {"Co(s)": 0.64}}, {"dose": "AlCl3", "gases_given_off_less_taken_up": {"CO(g)": 3.0, "H2(g)": 0.38, "AlCl3(g)": -0.33, "AlCl(g)": 0.048, "CO2(g)": 0.012, "[AlCl3]2(g)": -0.0059}, "left_after_its_purge": {"AlCl*": 4.2, "C*": 2.3, "Cl*": 2.0, "CCC*": 0.73, "Co*": 0.3, "O*": 0.27}, "change_in_solids": {"CoAl(s)": -0.94, "Co(s)": 0.93}}, {"dose": "H2", "gases_given_off_less_taken_up": {"H2(g)": -11, "CH4(g)": 4.8, "HCl(g)": 0.89, "C2H4(g)": 0.54, "CO(g)": 0.16, "CH3CHCH2(g)": 0.0053, "AlCl3(g)": 0.005}, "left_after_its_purge": {"AlCl*": 3.1, "Cl*": 2.2, "Co*": 0.3, "O*": 0.16}, "change_in_solids": {"CoAl(s)": 1.2, "Co(s)": -1.2}}]}, "simulated_window_up_to_400_°C": {"rev-vdW-DF2": "none", "r²SCAN+rVV10": "none", "optB88-vdW": "none", "RPBE": "none", "agreement": "No functional has one.", "rev-vdW-DF2, if every adsorbate crowds every other": "none", "rev-vdW-DF2, if a metal atom can join or leave the film with one halogen, as at a kink": "none", "self-limited growth, without the window's other conditions": {"rev-vdW-DF2": "375 to 400 °C", "r²SCAN+rVV10": "none", "optB88-vdW": "400 °C", "RPBE": "none"}}}